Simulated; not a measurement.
{"formula": "KAg3Se2", "space_group": "C2/m", "property": "orbital make-up of the electronic states", "method": {"name": "r²SCAN, with Löwdin's projections of the states", "program": "our DFT code", "known_error": "In our tests on 61 crystals, our DFT code and VASP agreed within 0.05 eV on a centre and 1 point on a share nine times in ten, but another choice of orbitals often changes a share by 10 to 60% of itself, and typically moves a centre by 0.1 eV, or by 0.3 for an early metal's d and 0.7 for a metal's p."}, "notes": ["Our DFT code projects the states on free atoms' orbitals, made orthogonal by Löwdin's method, and our own script averages over energy, so counts and shares are approximate.", "A shell's centre is the mean energy of the middle 80% of its filled states, over all its element's atoms, and its marks are the means around their 10% and 90% points. Its count includes its share of the bonds, so a formally empty shell has one too.", "Energies are from the valence-band top, and states are counted down to −12 eV, or −17 for K 3p and Se 4p. A shell may have gaps between its marks, so its centre is a mean and needn't be a level. Weight in a distant band can pull a mark far out, and the centre too.", "The shares of the highest filled and the lowest empty state are means over any states that are degenerate with them. Those within 0.3 eV can differ, since a flatter band nearby can outweigh that state.", "These states are calculated without spin–orbit coupling, which would split Se 4p.", "The remaining notes are on the crystal's structure and ground state.", "r²SCAN puts Cu's and Ag's filled d levels too high, so such a compound's gap is typically 0.6 to 1.1 eV too narrow, and can close."], "caution": "Some of these results are doubtful; see the notes after them.", "values": {"filled_shells": {"K 3p": {"electrons_per_atom": 6.0, "centre_eV": -14.21, "lower_mark_eV": -14.3, "upper_mark_eV": -14.1}, "Ag 4d": {"electrons_per_atom": 9.8, "centre_eV": -4.02, "lower_mark_eV": -5.1, "upper_mark_eV": -2.5}, "Se 4p": {"electrons_per_atom": 5.0, "centre_eV": -2.57, "lower_mark_eV": -5.1, "upper_mark_eV": -0.6}}, "shares_within_0.3_eV_of_the_valence_band_top_percent": {"Se 4p": 73, "Ag 4d": 25, "the rest": 3}, "shares_within_0.3_eV_of_the_conduction_band_bottom_percent": {"Se 4p": 36, "Ag 4d": 7, "the rest": 58}, "shares_of_the_highest_filled_state_percent": {"Se 4p": 77, "Ag 4d": 22, "the rest": 1}, "shares_of_the_lowest_empty_state_percent": {"Se 4p": 26, "Ag 4d": 6, "the rest": 68}}, "structure": {"cell": {"a": 16.548, "b": 4.363, "c": 8.874, "beta": 115.11}, "sites": [["K", "4i", 0.1347, 0, 0.0493], ["Ag", "4i", 0.0574, 0, 0.4048], ["Ag", "4i", 0.3123, 0, 0.563], ["Ag", "4i", 0.4074, 0, 0.3539], ["Se", "4i", 0.2037, 0, 0.7089], ["Se", "4i", 0.4843, 0, 0.79]], "relaxed_in": "r²SCAN", "starting_structure": "a measured one from the Crystallography Open Database"}, "ground_state": {"method": "r²SCAN", "program": "our DFT code", "energy_above_hull_meV_per_atom": 0, "magnetic_order": "none"}, "notes_on_the_results": {"notes": ["The highest energy at which K 3p holds most of the states is −14.12 eV, and the next band begins 0.85 eV above that.", "The rest of the states lies in shells that aren't named, such as most elements' outer s, or in no orbital, as between the atoms. At the conduction-band bottom it is so large that the named shells are a poor description. Most metals' empty p shells aren't projected on, so their neighbours' counts and shares take in part of that weight.", "The remaining notes are on the crystal's structure and ground state.", "Learned potentials relaxed some other structures of this formula and put them higher, and DFT didn't calculate them, so one may still be lower."]}, "run_times": {"this_property": ["Our DFT code, r²SCAN single point with density of states (12 atoms, 196 k-points, 1,183-point k-mesh for the density of states): 61 s on 16 vCPUs (AMD EPYC)."]}}